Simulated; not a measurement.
{"formula": "Cr(BF4)2", "space_group": "C2/c", "property": "surface energy and band edges", "of": {"face": "(1 0 -1)", "termination": "F, with F at 0.28 Å and B at 0.88 Å beneath it as cut"}, "method": {"name": "r²SCAN+U (U = 1 eV on Cr) on a slab, with HSE06 for the band edges that are marked so", "program": "dft", "known_error": "Magnets with a gap are untested, and on ten faces of other crystals ionisation energies were on average 0.8 eV too low in r²SCAN and 0.4 eV off in HSE06, and up to 1.7 and 1.1 too low. No slab in those tests had a U."}, "notes": ["The slab was started in the crystal's magnetic order, and no other was tried at the face.", "The moments are sizes, for each element's outermost atoms, however deep those lie. Each is within a sphere whose radius is about 0.4 of its atom's shortest bond, so a change in that bond at the face changes the value by that alone.", "The cut breaks 5.8 Cr–F (2.43 Å) bonds per nm², for the two new faces together.", "In the slab's middle, the orbitals that have a U started from the crystal's own filling. Near its faces they went on from a thinner slab's, which had started from that too. The free atoms were slightly shaken. The outer ions' other fillings weren't searched, and one may lie lower.", "The slab is bare and stoichiometric. A learned potential (PET-OMat) chose its cut and starting positions, from which r²SCAN+U relaxed it, with its middle held. A reconstruction may have been missed.", "The remaining notes are on the crystal's structure and ground state.", "In our tests on five chlorides and bromides, the gap in r²SCAN with a U was up to 1.5 eV too narrow. We have tested no fluoride, whose gap may be several eV too narrow.", "r²SCAN+U can choose the wrong magnetic order, or give one to a crystal that really has none."], "caution": "Some of these results are doubtful; see the notes after them.", "structure": {"cell": {"a": 9.441, "b": 6.618, "c": 9.23, "beta": 112.28}, "sites": [["Cr", "4e", 0, 0.2423, 0.25], ["B", "8f", 0.1963, 0.0189, 0.5624], ["F", "8f", 0.1377, 0.1749, 0.617], ["F", "8f", 0.1431, 0.0323, 0.3941], ["F", "8f", 0.1387, 0.4634, 0.3795], ["F", "8f", 0.1591, 0.1683, 0.1026]], "relaxed_in": "r²SCAN+U (U = 1 eV on Cr)", "starting_structure": "a calculated one from the Alexandria database", "slab": {"atoms": 110, "thickness_A": 19.4, "surface_cell": {"a": 6.62, "b": 10.4, "gamma": 90.0}}}, "values": {"surface_energy_J_per_m2": 0.13, "ionisation_energy_eV": 7.09, "electron_affinity_eV": 4.9, "ionisation_energy_hse06_eV": 8.13, "electron_affinity_hse06_eV": 3.84, "gap_at_face_eV": 2.19, "tensile_surface_stress_averaged_over_directions_N_per_m": 0.3, "outer_atoms_move_out_from_slab_middle_A": {"F": 0.03}, "moment_within_spheres_of_topmost_atoms_μB": {"Cr": 3.15}, "their_moment_within_spheres_in_the_crystal_μB": {"Cr": 3.2}}, "ground_state": {"method": "r²SCAN+U", "program": "dft", "energy_above_hull_meV_per_atom": 11, "magnetic_order": "ferromagnetic", "kind_of_order_is_decided_in_this_method": false}, "notes_on_the_results": {"notes": ["The face is weakly bound and r²SCAN+U lacks long-range dispersion forces, so its surface energy may be too low.", "In HSE06 the crystal and the slab may have their open shells in different states, so its band edges are less sure.", "The remaining notes are on the crystal's structure and ground state.", "The crystal lies 11 meV per atom above another structure of this formula, one from our own calculations in space group C2/m.", "The magnetic order is undecided, since the lowest states are too close to rank with confidence.", "The gap depends on the order: in r²SCAN+U and on the same k-points, another state, with opposed spins and no net moment, has a gap that is 0.08 eV wider."]}, "run_times": {"this_property": ["The learned potential PET-OMat, first guess at the structure, which DFT may not use (22 atoms): 12 s on 4 vCPUs (AMD EPYC).", "The learned potential PET-OMat, screening and relaxations of candidate slabs, 4 runs: from 2.8 min (at most 96 atoms, 1 face) to 8.9 min (at most 96 atoms, 13 faces) on 16 vCPUs, summing to 18 min.", "r²SCAN+U relaxation in a fixed cell, 9 runs (spin-polarised): from 25 s (22 atoms, 60 k-points, 5 steps) to 3.2 min (110 atoms, 6 k-points, cell with vacuum, 7 steps) on 16 vCPUs (AMD EPYC), summing to 11 min.", "r²SCAN+U single point, 12 runs (spin-polarised): from 10 s (22 atoms, 60 k-points) to 2.3 min (110 atoms, 8 k-points, cell with vacuum) on 16 vCPUs (AMD EPYC), summing to 10 min.", "r²SCAN+U single point with band energies, 3 runs (spin-polarised, cell with vacuum): from 1.9 min (66 atoms, 12 k-points, bands at 22 k-points) to 4.7 min (110 atoms, 8 k-points, bands at 17 k-points) on 16 vCPUs (AMD EPYC), summing to 9.7 min.", "r²SCAN+U single point with band energies (22 atoms, 30 k-points, bands at 1 k-point, spin-polarised): 13 s on 4 vCPUs (AMD EPYC).", "HSE06 single point with band energies (22 atoms, 30 k-points, bands at 1 k-point, spin-polarised): 30 s on 16 vCPUs (AMD EPYC).", "HSE06 single point, unfinished (66 atoms, 6 k-points, spin-polarised, cell with vacuum): 13 h on 16 vCPUs (AMD EPYC).", "HSE06 single point, 2 runs (spin-polarised, cell with vacuum): 26 min (44 atoms, 6 k-points) and 49 min (66 atoms, 4 k-points) on 16 vCPUs (AMD EPYC).", "Together these used 233 vCPU-hours.", "These runs were for 3 cuts of its faces together."]}}